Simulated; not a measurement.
{"formula": "Mn3WO6", "space_group": "R-3", "property": "altermagnetism and spin splitting", "method": {"name": "r²SCAN+U (U = 1.7 eV on Mn and 3 eV on W)", "program": "dft", "known_error": "Its classing of a given order agreed with a second analysis for all 137 antiferromagnets in our tests, so it is as sure as the calculated order and structure."}, "notes": ["These values belong to the calculated collinear order, which may well not be the real one, and another order would have others.", "The values leave out spin–orbit coupling.", "The remaining notes are on the crystal's structure and ground state.", "In our tests on oxides of divalent Mn or Ni, the gap in r²SCAN with a U was mostly too narrow, by up to 1.8 eV.", "With spin–orbit coupling a gap in r²SCAN+U is usually too narrow, so it needn't be nearer the real one than the gap without.", "r²SCAN+U can choose the wrong magnetic order, or give one to a crystal that really has none."], "caution": "The crystal's structure or ground state is in some doubt; see the notes after the results.", "values": {"is_altermagnet": false, "largest_spin_moment_within_a_sphere_μB": 4.14}, "measured": ["Measured on Mn3WO6 (Ni3TeO6-type, R3): ordered moment 4.4 μB (for Mn, 5 K, neutron powder diffraction).", "Measured on Mn3WO6 (Ni3TeO6-type, R3): ordered moment 4.2 μB (for Mn, 5 K, neutron powder diffraction)."], "structure": {"cell": {"a": 8.892, "c": 10.504}, "sites": [["Mn", "18f", 0.0389, 0.2683, 0.2109], ["W", "3a", 0, 0, 0], ["W", "3b", 0, 0, 0.5], ["O", "18f", 0.0193, 0.1817, 0.8897], ["O", "18f", 0.0265, 0.1932, 0.3999]], "relaxed_in": "r²SCAN+U (U = 1.7 eV on Mn and 3 eV on W)", "starting_structure": "a measured one from the Crystallography Open Database"}, "ground_state": {"method": "r²SCAN+U", "program": "dft", "energy_above_hull_meV_per_atom": 14, "magnetic_order": "antiferromagnetic"}, "notes_on_the_results": {"notes": ["In the calculated order, spins are opposed in 1/3 of the Mn–Mn pairs at 3.24 Å and in 2/3 at 3.30 Å. The real crystal's pattern can be another.", "It isn't an altermagnet, since a translation takes one spin's atoms to the other's, which makes the two spins' bands the same at every k-point. None of the orders that were searched is one.", "The remaining notes are on the crystal's structure and ground state.", "The ground state's band edges weren't searched for again with spin–orbit coupling, so its gap with that may be too wide."]}}